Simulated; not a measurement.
{"formula": "BaCd2AsP", "space_group": "P3m1", "property": "Bader charges", "method": {"name": "r²SCAN+rVV10, with Bader's analysis of the density", "program": "our DFT code", "known_error": "In our tests on over 100 crystals, our DFT code's and VASP's mean charges of an element differed by 0.01 e in the median, and by about 0.3 e at most, in perchlorates, where our DFT code's match a calculation with all the electrons."}, "notes": ["A Bader charge is not an oxidation state: in a salt it's usually smaller, and in an alloy it also counts how the atoms share the space.", "Our own script averages the atoms' charges, and gives any maximum of the density on a bond between two like atoms of a non-metal or metalloid to those atoms."], "caution": "The crystal's structure or ground state is in some doubt; see the notes after the results.", "values": {"mean_charges_e": {"Ba": 1.34, "Cd": 0.52, "As": -1.15, "P": -1.22}, "mean_basin_volumes_Å3": {"Ba": 26.9, "Cd": 21.8, "As": 31.2, "P": 29.6}}, "structure": {"cell": {"a": 4.461, "c": 7.623}, "sites": [["Ba", "1a", 0, 0, 0], ["Cd", "1b", "1/3", "2/3", 0.3616], ["Cd", "1c", "2/3", "1/3", 0.6206], ["As", "1b", "1/3", "2/3", 0.7316], ["P", "1c", "2/3", "1/3", 0.2614]], "relaxed_in": "r²SCAN+rVV10", "starting_structure": "a calculated one from the Open Quantum Materials Database"}, "ground_state": {"method": "r²SCAN+rVV10", "program": "our DFT code", "energy_above_hull_meV_per_atom": 3, "magnetic_order": "none"}, "notes_on_the_results": {"notes": ["The remaining notes are on the crystal's structure and ground state.", "At its size, the gap in r²SCAN+rVV10 is typically 20 to 40% too narrow, by our tests, and can be under half the real one."]}, "run_times": {"this_property": ["Our DFT code, r²SCAN+rVV10 single point with Bader charges (5 atoms, 375 k-points): 22 s on 4 vCPUs (Intel Xeon)."]}}